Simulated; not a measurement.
{"formula": "Sc3As2", "space_group": "Pnma", "property": "surface energy and work function", "of": {"face": "(0 0 1)", "termination": "half a plane of As, with Sc at 0.70 Å, Sc at 1.41 Å, As at 1.88 Å, Sc at 2.13 Å, Sc at 3.11 Å, As at 3.36 Å, Sc at 3.82 Å, Sc at 4.54 Å, 2 As at 5.20 Å, Sc at 5.85 Å and Sc at 6.57 Å beneath it as cut"}, "method": {"name": "r²SCAN on a slab", "program": "dft", "known_error": "In our r²SCAN tests on four faces of Fe and Ni, work functions were 0.25 to 1.0 eV too low, and Fe's mean surface energy matched measurement; other magnets' are untested."}, "notes": ["The slab was started in the crystal's magnetic order, and no other was tried at the face.", "The surface stress is rough: in our test on one face of a metal, it went from 0.8 to 1.9 N/m with the mesh and the thickness.", "The cut leaves half of one plane on each side, and a face that ends in a whole plane can have very different values.", "The cut breaks 20.1 Sc–As (2.77 to 2.83 Å) and 15.0 Sc–Sc (3.15 to 3.54 Å) bonds per nm², for the two new faces together.", "The slab is bare and stoichiometric. A learned potential (PET-OMat) chose its cut and starting positions, from which r²SCAN relaxed it. A reconstruction may have been missed, and no other thickness was tried.", "The remaining notes are on the crystal's structure and ground state.", "A real form can lie above another if it is made at high pressure or temperature. DFT can also misrank two forms, as r²SCAN puts rutile above anatase, and hcp Co above bcc."], "caution": "The crystal's structure or ground state is in some doubt; see the notes after the results.", "structure": {"cell": {"a": 10.419, "b": 3.827, "c": 10.317}, "sites": [["Sc", "4c", 0.0474, 0.25, 0.1333], ["Sc", "4c", 0.2243, 0.25, 0.7972], ["Sc", "4c", 0.3715, 0.25, 0.0635], ["As", "4c", 0.3134, 0.25, 0.4962], ["As", "4c", 0.4864, 0.25, 0.8219]], "relaxed_in": "r²SCAN", "starting_structure": "a measured one from the Crystallography Open Database", "slab": {"atoms": 40, "thickness_A": 20.6, "surface_cell": {"a": 3.83, "b": 10.42, "gamma": 90.0}}}, "values": {"surface_energy_J_per_m2": 1.11, "work_function_eV": 3.68, "tensile_surface_stress_averaged_over_directions_N_per_m": 0.5, "outer_atoms_move_out_from_slab_middle_A": {"As": -0.31}}, "ground_state": {"method": "r²SCAN", "program": "dft", "energy_above_hull_meV_per_atom": 9, "magnetic_order": "ferromagnetic", "kind_of_order_is_decided_in_this_method": false}, "notes_on_the_results": {"notes": ["The remaining notes are on the crystal's structure and ground state.", "The crystal lies 9 meV per atom above another structure of this formula, one from the Materials Project in space group Pnma too but with its atoms arranged differently.", "The magnetic order is undecided, since the lowest states are too close to rank with confidence. DFT often gives a metal weak moments that the real one lacks, so this one's may not be real."]}, "run_times": {"this_property": ["The learned potential PET-OMat, first guess at the structure, which DFT may not use (20 atoms): 9 s on 4 vCPUs (AMD EPYC).", "The learned potential PET-OMat, screening and relaxations of candidate slabs, 5 runs: from 33 s (at most 96 atoms, 1 face) to 2.5 min (at most 96 atoms, 12 faces) on 16 vCPUs, summing to 6.6 min.", "r²SCAN relaxation in a fixed cell, 2 runs (spin-polarised, cell with vacuum): 75 s (20 atoms, 40 k-points, 4 steps) and 4.0 min (40 atoms, 30 k-points, 5 steps) on 16 vCPUs.", "r²SCAN single point, 3 runs (spin-polarised): from 83 s (20 atoms, 540 k-points) to 7.0 min (40 atoms, 60 k-points, cell with vacuum) on 16 vCPUs, summing to 12 min.", "r²SCAN single point, 2 runs (20 atoms, 630 k-points, spin-polarised): 4.0 to 8.6 min each on 4 vCPUs.", "r²SCAN single point (40 atoms, 90 k-points, spin-polarised, cell with vacuum): 2.1 min on 16 vCPUs (AMD EPYC).", "r²SCAN relaxation in a fixed cell (40 atoms, 40 k-points, spin-polarised, cell with vacuum, 5 steps): 2.3 min on 16 vCPUs (AMD EPYC).", "Together these used 8.4 vCPU-hours.", "These runs were for 3 cuts of its faces together."]}}